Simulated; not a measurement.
{"material": "Os on diamond(001)", "family": "contacts to diamond", "design": {"semiconductor": "diamond", "face": "(001)", "contact": "Os", "termination": null}, "name": "Os on diamond(001)", "semiconductor": "diamond", "semiconductor_face": "(001)", "contact": "Os", "contact_structure": "hcp", "contact_space_group": "P6_3/mmc", "spin": "none, so any magnetic order is left out", "terminating_element": null, "segregated_element": null, "method": "Periodic cells of alternating semiconductor and contact, each with two interfaces and its own orientation of the contact, which takes the strain. The learned potential PET-MAD chose each cell's endings and arrangement. Our DFT code then relaxed all but the semiconductor's middle in r²SCAN (PAW, 480 eV). A barrier joins r²SCAN's Fermi level to the bulk's HSE06 band edges through the electrostatic potential in that middle, with spin–orbit coupling in the valence edge. It and the interface energy are means of the cell's two interfaces. The interface energy is against the bulk semiconductor and the strained contact, whose strain energy is the learned potential's, at the chemical potentials given, and against the pure element for any added atoms. A relaxation has settled once its forces are under 0.12 eV/Å and the next step promises under 0.03 eV, or once they are under 0.35 eV/Å and two steps have gained under 0.03 eV.", "check_against_measurements": {"summary": "This method failed its comparison with measurements on such contacts. Against published hole barriers of 38 contacts on bare or terminated diamond, it was 0.62 eV off (root mean square), and 0.31 eV too high on average. The difference between two contacts or terminations was 0.66 eV off, which ties with the 0.67 eV of predicting none. Compounds and interface energies are unchecked. That comparison came before terminated faces were made to keep their order, and a rerun of most of those cases was no better. The calculated gap is 5.30 eV, against a measured 5.47 (as quoted by Baumann and Nemanich, Journal of Applied Physics 83, 2072, 1998). So these values are this method's, and aren't known to be a real contact's.", "properties": {}}, "notes": ["every interface is clean and at 0 K; the search lets the outer 3 to 4 Å of each crystal mix, which for a reactive metal can take up most or all of the contact, as that may be only 11 Å thick", "the search is short and can miss the lowest arrangement, and the barriers have no image lowering or band bending", "the k-mesh is shifted to leave out the zone's centre, so states at a band's very edge aren't sampled; a negative barrier means that the Fermi level lies in the band, and its size is rough", "VASP supplied the band edges' small steps from the k-mesh to the true extrema, and the spin–orbit shift"], "electron_barrier_eV": 4.4, "hole_barrier_eV": 0.89, "hse06_band_gap_eV": 5.3, "interface_energy_J_per_m2": 4.46, "values_are": "means over the cells", "cells_without_a_result": 0, "barrier_standard_error_eV": 0.1, "barrier_standard_error_is": "from the 0.14 eV by which such a contact's cells usually scatter", "chemical_potentials_against_the_elements_eV": {"C": 0.0, "Os": 0.0}, "cells": [{"contact_face": "(10-11)", "contact_strains_percent": [-0.3, -5.7], "area_angstrom2": 38.0, "formula": "C105Os42", "electron_barrier_eV": 4.45, "hole_barrier_eV": 0.85, "interface_energy_J_per_m2": 4.36, "rough_electron_barriers_at_the_semiconductors_upper_and_lower_faces_from_the_field_in_its_middle_eV": [4.59, 4.31], "k_mesh": [6, 4, 1], "largest_force_eV_per_angstrom": 0.251, "relaxation_settled": true, "thickest_mixed_layer_angstrom": 0.0, "contact_atoms": 42, "contact_atoms_over_3.6_angstrom_from_the_semiconductors": 30, "structure_from_the_learned_potential": {"lattice_angstrom": [[-5.035, 0.0, 0.0], [-2.518, -7.553, 0.0], [-1.849, 0.3, 31.099]], "species": ["Os", "Os", "Os", "Os", "Os", "Os", "Os", "Os", "Os", "Os", "Os", "Os", "C", "C", "C", "C", "C", "C", "C", "C", "C", "C", "C", "C", "C", "C", "C", "C", "C", "C", "C", "C", "C", "C", "C", "C", "C", "C", "C", "C", "C", "C", "C", "C", "C", "C", "C", "C", "C", "C", "C", "C", "C", "C", "C", "C", "C", "C", "C", "C", "C", "C", "C", "C", "C", "C", "C", "C", "C", "C", "C", "C", "C", "C", "C", "C", "C", "C", "C", "C", "C", "C", "C", "C", "C", "C", "C", "C", "C", "C", "C", "C", "C", "C", "C", "C", "C", "C", "C", "C", "C", "C", "C", "C", "C", "C", "C", "C", "C", "C", "C", "C", "C", "C", "C", "C", "C", "Os", "Os", "Os", "Os", "Os", "Os", "Os", "Os", "Os", "Os", "Os", "Os", "Os", "Os", "Os", "Os", "Os", "Os", "Os", "Os", "Os", "Os", "Os", "Os", "Os", "Os", "Os", "Os", "Os", "Os"], "cartesian_positions_angstrom": [[-3.013, -6.742, -11.118], [-3.885, -4.219, -11.101], [-4.7, -1.702, -11.046], [-1.379, -3.579, -10.877], [-5.574, -6.089, -10.711], [-2.22, -1.074, -10.71], [-2.48, -5.111, -9.044], [-3.966, -0.131, -8.846], [-3.755, -2.823, -8.735], [-1.194, -2.347, -8.655], [-3.953, -7.224, -8.637], [-5.209, -5.027, -7.942], [-2.537, -7.519, -7.096], [-2.492, -2.548, -7.098], [-2.633, -0.048, -7.079], [-4.981, -2.476, -7.066], [-2.292, -5.039, -7.051], [-5.086, -6.361, -6.244], [-5.011, -3.721, -6.243], [-2.487, -6.288, -6.224], [-2.472, -3.786, -6.227], [-2.554, -1.286, -6.244], [-5.038, -1.217, -6.234], [-3.789, -6.291, -5.374], [-3.755, -3.795, -5.356], [-1.271, -1.257, -5.342], [-6.265, -3.765, -5.326], [-6.295, -6.299, -5.304], [-3.785, -1.258, -5.32], [-3.78, -5.039, -4.471], [-3.785, -7.551, -4.456], [-3.776, -2.525, -4.454], [-1.256, -2.513, -4.446], [-6.287, -5.03, -4.443], [-3.774, -0.007, -4.429], [-5.036, -5.036, -3.561], [-5.036, -2.518, -3.561], [-2.518, -5.036, -3.561], [-2.518, -2.518, -3.561], [-2.518, 0.0, -3.561], [0.0, 0.0, -3.561], [-5.036, -3.777, -2.67], [-5.036, -1.259, -2.67], [-2.518, -3.777, -2.67], [-2.518, -1.259, -2.67], [-5.036, -6.294, -2.67], [-2.518, -6.294, -2.67], [-3.777, -6.294, -1.78], [-3.777, -3.777, -1.78], [-6.294, -6.294, -1.78], [-6.294, -3.777, -1.78], [-1.259, -1.259, -1.78], [-3.777, -1.259, -1.78], [-3.777, -5.036, -0.89], [-3.777, -2.518, -0.89], [-6.294, -5.036, -0.89], [-1.259, -2.518, -0.89], [-1.259, 0.0, -0.89], [-3.777, 0.0, -0.89], [-2.518, -7.553, 0.0], [-2.518, -5.036, 0.0], [-5.036, -7.553, 0.0], [-5.036, -5.036, 0.0], [-5.036, -2.518, 0.0], [-2.518, -2.518, 0.0], [-2.518, -6.294, 0.89], [-2.518, -3.777, 0.89], [-5.036, -6.294, 0.89], [-5.036, -3.777, 0.89], [-5.036, -1.259, 0.89], [-2.518, -1.259, 0.89], [-3.777, -1.259, 1.78], [-6.294, -6.294, 1.78], [-1.259, -1.259, 1.78], [-3.777, -6.294, 1.78], [-3.777, -3.777, 1.78], [-1.259, -3.777, 1.78], [-6.294, -7.553, 2.67], [-6.294, -5.036, 2.67], [-3.777, -7.553, 2.67], [-3.777, -5.036, 2.67], [-3.777, -2.518, 2.67], [-1.259, -2.518, 2.67], [-2.518, -2.518, 3.561], [-5.036, -7.553, 3.561], [-5.036, -2.518, 3.561], [-2.518, -7.553, 3.561], [-2.518, -5.036, 3.561], [-5.036, -5.036, 3.561], [-2.516, -3.782, 4.448], [-2.516, -1.257, 4.447], [-5.034, -3.776, 4.447], [-5.034, -6.296, 4.447], [-5.033, -1.254, 4.452], [-2.513, -6.297, 4.46], [-6.289, -3.78, 5.321], [-3.765, -1.26, 5.339], [-3.793, -6.295, 5.345], [-3.776, -3.784, 5.35], [-1.269, -1.253, 5.338], [-6.274, -6.302, 5.354], [-1.257, -2.527, 6.196], [-6.285, -5.023, 6.228], [-3.764, -2.498, 6.239], [-3.775, -0.032, 6.245], [-3.794, -5.064, 6.247], [-3.811, -7.529, 6.246], [-0.029, 0.008, 7.097], [-5.042, -2.481, 7.097], [-2.519, -5.055, 7.091], [-2.484, -2.577, 7.118], [-5.042, -4.989, 7.171], [-2.537, -0.029, 7.18], [-5.232, -1.231, 7.912], [-2.362, -6.289, 7.913], [-2.526, -3.806, 7.933], [-4.996, -3.716, 7.958], [-2.136, -1.346, 8.846], [-5.507, -6.435, 8.897], [-6.278, -3.956, 9.497], [-3.715, -3.438, 9.627], [-2.942, -5.997, 9.808], [-4.722, -0.977, 9.819], [-4.834, -5.079, 11.466], [-1.49, -0.044, 11.512], [-5.672, -2.575, 11.58], [-3.186, -1.906, 11.811], [-6.547, -6.939, 11.821], [-2.366, -4.428, 11.89], [-5.058, -1.002, 13.616], [-3.38, -6.063, 13.634], [-4.229, -3.527, 13.61], [-2.584, -0.365, 13.988], [-5.933, -5.396, 13.974], [-1.746, -2.874, 13.997], [-3.602, -1.989, 15.755], [-6.952, -7.021, 15.755], [-2.755, -4.513, 15.754], [-1.12, -1.322, 16.094], [-4.474, -6.374, 16.1], [-5.31, -3.854, 16.096], [-2.132, -2.952, 17.849], [-2.973, -0.446, 17.889], [-6.328, -5.483, 17.884], [-4.688, -2.309, 18.235], [-3.01, -7.342, 18.241], [-3.846, -4.828, 18.202]]}, "structure_relaxed_in_r2scan": {"lattice_angstrom": [[-5.035, 0.0, 0.0], [-2.518, -7.553, 0.0], [-1.604, 0.395, 31.122]], "species": ["Os", "Os", "Os", "Os", "Os", "Os", "Os", "Os", "Os", "Os", "Os", "Os", "C", "C", "C", "C", "C", "C", "C", "C", "C", "C", "C", "C", "C", "C", "C", "C", "C", "C", "C", "C", "C", "C", "C", "C", "C", "C", "C", "C", "C", "C", "C", "C", "C", "C", "C", "C", "C", "C", "C", "C", "C", "C", "C", "C", "C", "C", "C", "C", "C", "C", "C", "C", "C", "C", "C", "C", "C", "C", "C", "C", "C", "C", "C", "C", "C", "C", "C", "C", "C", "C", "C", "C", "C", "C", "C", "C", "C", "C", "C", "C", "C", "C", "C", "C", "C", "C", "C", "C", "C", "C", "C", "C", "C", "C", "C", "C", "C", "C", "C", "C", "C", "C", "C", "C", "C", "Os", "Os", "Os", "Os", "Os", "Os", "Os", "Os", "Os", "Os", "Os", "Os", "Os", "Os", "Os", "Os", "Os", "Os", "Os", "Os", "Os", "Os", "Os", "Os", "Os", "Os", "Os", "Os", "Os", "Os"], "cartesian_positions_angstrom": [[-3.157, -6.826, -11.125], [-4.044, -4.316, -11.106], [-4.85, -1.812, -11.084], [-1.545, -3.644, -10.87], [-5.716, -6.188, -10.746], [-2.382, -1.153, -10.718], [-2.555, -5.187, -9.046], [-4.254, -0.248, -9.027], [-3.774, -2.87, -8.741], [-1.198, -2.315, -8.693], [-4.187, -7.224, -8.65], [-5.259, -4.978, -7.949], [-2.541, -7.533, -7.105], [-2.498, -2.542, -7.111], [-2.55, -0.051, -6.985], [-5.004, -2.486, -7.07], [-2.267, -5.039, -7.065], [-5.076, -6.348, -6.238], [-5.028, -3.711, -6.243], [-2.488, -6.291, -6.249], [-2.474, -3.786, -6.24], [-2.56, -1.302, -6.225], [-5.042, -1.226, -6.245], [-3.778, -6.286, -5.368], [-3.768, -3.797, -5.369], [-1.264, -1.263, -5.335], [-6.269, -3.761, -5.334], [-6.294, -6.297, -5.318], [-3.793, -1.261, -5.316], [-3.781, -5.042, -4.468], [-3.775, -7.554, -4.458], [-3.785, -2.526, -4.456], [-1.256, -2.514, -4.443], [-6.288, -5.03, -4.45], [-3.778, -0.001, -4.438], [-5.036, -5.036, -3.561], [-5.036, -2.518, -3.561], [-2.518, -5.036, -3.561], [-2.518, -2.518, -3.561], [-2.518, 0.0, -3.561], [0.0, 0.0, -3.561], [-5.036, -3.777, -2.67], [-5.036, -1.259, -2.67], [-2.518, -3.777, -2.67], [-2.518, -1.259, -2.67], [-5.036, -6.294, -2.67], [-2.518, -6.294, -2.67], [-3.777, -6.294, -1.78], [-3.777, -3.777, -1.78], [-6.294, -6.294, -1.78], [-6.294, -3.777, -1.78], [-1.259, -1.259, -1.78], [-3.777, -1.259, -1.78], [-3.777, -5.036, -0.89], [-3.777, -2.518, -0.89], [-6.294, -5.036, -0.89], [-1.259, -2.518, -0.89], [-1.259, 0.0, -0.89], [-3.777, 0.0, -0.89], [-2.518, -7.553, 0.0], [-2.518, -5.036, 0.0], [-5.036, -7.553, 0.0], [-5.036, -5.036, 0.0], [-5.036, -2.518, 0.0], [-2.518, -2.518, 0.0], [-2.518, -6.294, 0.89], [-2.518, -3.777, 0.89], [-5.036, -6.294, 0.89], [-5.036, -3.777, 0.89], [-5.036, -1.259, 0.89], [-2.518, -1.259, 0.89], [-3.777, -1.259, 1.78], [-6.294, -6.294, 1.78], [-1.259, -1.259, 1.78], [-3.777, -6.294, 1.78], [-3.777, -3.777, 1.78], [-1.259, -3.777, 1.78], [-6.294, -7.553, 2.67], [-6.294, -5.036, 2.67], [-3.777, -7.553, 2.67], [-3.777, -5.036, 2.67], [-3.777, -2.518, 2.67], [-1.259, -2.518, 2.67], [-2.518, -2.518, 3.561], [-5.036, -7.553, 3.561], [-5.036, -2.518, 3.561], [-2.518, -7.553, 3.561], [-2.518, -5.036, 3.561], [-5.036, -5.036, 3.561], [-2.518, -3.781, 4.448], [-2.516, -1.257, 4.447], [-5.026, -3.776, 4.448], [-5.038, -6.295, 4.449], [-5.039, -1.254, 4.454], [-2.516, -6.297, 4.459], [-6.285, -3.779, 5.321], [-3.77, -1.26, 5.333], [-3.792, -6.291, 5.338], [-3.774, -3.774, 5.35], [-1.271, -1.253, 5.343], [-6.28, -6.297, 5.35], [-1.26, -2.526, 6.205], [-6.276, -5.024, 6.225], [-3.762, -2.494, 6.236], [-3.768, -0.031, 6.248], [-3.785, -5.056, 6.241], [-3.808, -7.524, 6.245], [-0.023, 0.01, 7.094], [-5.038, -2.488, 7.098], [-2.51, -5.056, 7.09], [-2.489, -2.575, 7.12], [-5.031, -4.985, 7.163], [-2.531, -0.024, 7.181], [-5.239, -1.234, 7.911], [-2.351, -6.293, 7.909], [-2.526, -3.803, 7.919], [-4.999, -3.722, 7.944], [-2.142, -1.311, 8.84], [-5.493, -6.433, 8.907], [-6.264, -3.949, 9.486], [-3.69, -3.412, 9.677], [-2.947, -5.98, 9.798], [-4.74, -0.978, 9.827], [-4.855, -5.072, 11.468], [-1.5, -0.026, 11.5], [-5.662, -2.569, 11.572], [-3.177, -1.877, 11.816], [-6.565, -6.926, 11.813], [-2.384, -4.399, 11.884], [-5.045, -0.992, 13.625], [-3.364, -6.046, 13.627], [-4.211, -3.514, 13.607], [-2.549, -0.355, 13.999], [-5.908, -5.393, 13.98], [-1.717, -2.871, 13.998], [-3.561, -1.976, 15.763], [-6.912, -7.011, 15.762], [-2.711, -4.501, 15.758], [-1.08, -1.319, 16.089], [-4.424, -6.362, 16.102], [-5.268, -3.847, 16.094], [-2.079, -2.946, 17.854], [-2.914, -0.432, 17.887], [-6.279, -5.468, 17.874], [-4.615, -2.307, 18.243], [-2.943, -7.334, 18.245], [-3.795, -4.822, 18.207]]}}, {"contact_face": "(10-11)", "contact_strains_percent": [-0.7, -5.3], "area_angstrom2": 50.7, "formula": "C158Os56", "electron_barrier_eV": 4.36, "hole_barrier_eV": 0.94, "interface_energy_J_per_m2": 4.57, "rough_electron_barriers_at_the_semiconductors_upper_and_lower_faces_from_the_field_in_its_middle_eV": [4.27, 4.44], "k_mesh": [6, 4, 1], "largest_force_eV_per_angstrom": 0.318, "relaxation_settled": true, "thickest_mixed_layer_angstrom": 0.0, "contact_atoms": 56, "contact_atoms_over_3.6_angstrom_from_the_semiconductors": 40, "structure_from_the_learned_potential": {"lattice_angstrom": [[-5.035, 0.0, 0.0], [-2.518, -10.071, 0.0], [-0.659, 1.454, 33.059]], "species": ["Os", "Os", "Os", "Os", "Os", "Os", "Os", "Os", "Os", "Os", "Os", "Os", "Os", "Os", "Os", "Os", "C", "C", "C", "C", "C", "C", "C", "C", "C", "C", "C", "C", "C", "C", "C", "C", "C", "C", "C", "C", "C", "C", "C", "C", "C", "C", "C", "C", "C", "C", "C", "C", "C", "C", "C", "C", "C", "C", "C", "C", "C", "C", "C", "C", "C", "C", "C", "C", "C", "C", "C", "C", "C", "C", "C", "C", "C", "C", "C", "C", "C", "C", "C", "C", "C", "C", "C", "C", "C", "C", "C", "C", "C", "C", "C", "C", "C", "C", "C", "C", "C", "C", "C", "C", "C", "C", "C", "C", "C", "C", "C", "C", "C", "C", "C", "C", "C", "C", "C", "C", "C", "C", "C", "C", "C", "C", "C", "C", "C", "C", "C", "C", "C", "C", "C", "C", "C", "C", "C", "C", "C", "C", "C", "C", "C", "C", "C", "C", "C", "C", "C", "C", "C", "C", "C", "C", "C", "C", "C", "C", "C", "C", "C", "C", "C", "C", "C", "C", "C", "C", "C", "C", "C", "C", "C", "C", "C", "C", "Os", "Os", "Os", "Os", "Os", "Os", "Os", "Os", "Os", "Os", "Os", "Os", "Os", "Os", "Os", "Os", "Os", "Os", "Os", "Os", "Os", "Os", "Os", "Os", "Os", "Os", "Os", "Os", "Os", "Os", "Os", "Os", "Os", "Os", "Os", "Os", "Os", "Os", "Os", "Os"], "cartesian_positions_angstrom": [[-2.177, -0.527, -12.952], [-1.536, -3.063, -12.926], [-5.356, -8.09, -12.901], [-5.955, -5.577, -12.848], [-2.828, -7.408, -12.64], [-3.429, -4.886, -12.547], [-7.209, -9.928, -12.585], [-4.065, -2.386, -12.56], [-0.852, -1.476, -10.889], [-3.922, -8.989, -10.834], [-5.174, -4.008, -10.706], [-3.33, -0.853, -10.555], [-5.025, -6.655, -10.527], [-2.456, -6.127, -10.448], [-2.628, -3.456, -10.444], [-6.575, -8.691, -9.743], [-1.234, -3.757, -8.892], [-3.861, -3.783, -8.889], [-3.753, -6.311, -8.892], [-6.242, -6.264, -8.855], [-3.527, -8.824, -8.856], [-0.773, -1.283, -8.798], [-4.202, -1.285, -8.744], [-3.8, -5.041, -8.037], [-1.248, -5.003, -8.026], [-3.736, -7.562, -8.03], [-1.166, -0.004, -8.026], [-1.192, -2.524, -8.01], [-6.282, -7.49, -8.018], [-3.824, -0.032, -8.009], [-3.851, -2.551, -7.996], [-2.502, -0.017, -7.192], [-2.516, -2.508, -7.16], [-5.016, -7.572, -7.145], [-2.519, -5.024, -7.129], [-5.037, -5.04, -7.108], [-2.496, -7.53, -7.111], [-2.501, -10.034, -7.057], [-5.036, -2.557, -7.039], [-5.028, -8.826, -6.263], [-2.512, -1.264, -6.257], [-2.52, -3.769, -6.245], [-5.03, -6.3, -6.233], [-2.51, -6.282, -6.228], [-2.501, -8.789, -6.211], [-5.033, -1.259, -6.19], [-5.036, -3.796, -6.199], [-6.279, -8.81, -5.344], [-3.771, -6.297, -5.342], [-3.771, -8.806, -5.352], [-1.262, -1.254, -5.334], [-1.262, -3.786, -5.334], [-3.761, -1.26, -5.338], [-6.288, -6.293, -5.338], [-3.774, -3.781, -5.335], [-6.29, -7.556, -4.451], [-1.263, 0.009, -4.452], [-6.29, -10.069, -4.45], [-3.78, -7.556, -4.451], [-3.77, -2.52, -4.449], [-1.266, -2.521, -4.45], [-3.774, -5.039, -4.451], [-1.263, -5.036, -4.446], [-5.036, -10.071, -3.561], [-5.036, -7.553, -3.561], [-5.036, -5.036, -3.561], [-2.518, -10.071, -3.561], [-2.518, -7.553, -3.561], [-2.518, -5.036, -3.561], [-2.518, -2.518, -3.561], [-5.036, -2.518, -3.561], [-5.036, -8.812, -2.67], [-5.036, -6.294, -2.67], [-5.036, -3.777, -2.67], [-2.518, -8.812, -2.67], [-2.518, -6.294, -2.67], [-2.518, -3.777, -2.67], [-2.518, -1.259, -2.67], [-5.036, -1.259, -2.67], [-1.259, -1.259, -1.78], [-3.777, -8.812, -1.78], [-3.777, -6.294, -1.78], [-3.777, -1.259, -1.78], [-6.294, -8.812, -1.78], [-6.294, -6.294, -1.78], [-1.259, -3.777, -1.78], [-3.777, -3.777, -1.78], [-3.777, -10.071, -0.89], [-3.777, -7.553, -0.89], [-3.777, -5.036, -0.89], [-3.777, 0.0, -0.89], [-6.294, -7.553, -0.89], [-6.294, -5.036, -0.89], [-1.259, -2.518, -0.89], [-3.777, -2.518, -0.89], [-5.036, -2.518, 0.0], [-2.518, -10.071, 0.0], [-2.518, -7.553, 0.0], [-2.518, -2.518, 0.0], [-5.036, -10.071, 0.0], [-5.036, -7.553, 0.0], [-5.036, -5.036, 0.0], [-2.518, -5.036, 0.0], [-5.036, -1.259, 0.89], [-2.518, -8.812, 0.89], [-2.518, -6.294, 0.89], [-2.518, -1.259, 0.89], [-5.036, -8.812, 0.89], [-5.036, -6.294, 0.89], [-5.036, -3.777, 0.89], [-2.518, -3.777, 0.89], [-3.777, -3.777, 1.78], [-3.777, -1.259, 1.78], [-6.294, -8.812, 1.78], [-1.259, -3.777, 1.78], [-1.259, -1.259, 1.78], [-3.777, -8.812, 1.78], [-3.777, -6.294, 1.78], [-6.294, -6.294, 1.78], [-3.777, -2.518, 2.67], [-6.294, -10.071, 2.67], [-6.294, -7.553, 2.67], [-1.259, -2.518, 2.67], [-3.777, -10.071, 2.67], [-3.777, -7.553, 2.67], [-3.777, -5.036, 2.67], [-1.259, -5.036, 2.67], [-2.518, -5.036, 3.561], [-2.518, -2.518, 3.561], [-5.036, -10.071, 3.561], [-5.036, -5.036, 3.561], [-5.036, -2.518, 3.561], [-2.518, -10.071, 3.561], [-2.518, -7.553, 3.561], [-5.036, -7.553, 3.561], [-5.038, -6.301, 4.451], [-2.511, -1.263, 4.449], [-2.52, -6.291, 4.449], [-5.042, -3.776, 4.447], [-5.036, -8.807, 4.449], [-2.512, -8.813, 4.45], [-2.521, -3.778, 4.451], [-5.029, -1.259, 4.455], [-3.777, -8.801, 5.319], [-3.778, -6.29, 5.327], [-1.256, -1.268, 5.339], [-1.265, -3.781, 5.334], [-3.786, -3.774, 5.342], [-6.296, -6.302, 5.346], [-3.76, -1.244, 5.353], [-6.29, -8.803, 5.355], [-3.773, -10.062, 6.192], [-3.792, -5.036, 6.21], [-3.781, -7.548, 6.198], [-1.263, -2.535, 6.216], [-1.273, -5.041, 6.226], [-6.292, -7.545, 6.247], [-3.762, -2.493, 6.24], [-3.751, 0.005, 6.262], [-5.042, -2.498, 7.106], [-2.535, -10.076, 7.116], [-2.559, -5.065, 7.127], [-4.978, -10.003, 7.131], [-5.041, -5.011, 7.131], [-2.55, -7.569, 7.129], [-2.498, -2.581, 7.135], [-5.006, -7.513, 7.144], [-5.261, -1.257, 7.933], [-2.491, -3.824, 7.969], [-4.967, -3.73, 7.969], [-4.928, -8.764, 7.965], [-2.608, -6.31, 7.96], [-2.52, -8.84, 7.982], [-5.056, -6.264, 8.002], [-2.312, -1.256, 8.793], [-6.116, -9.188, 9.526], [-1.132, -3.948, 9.528], [-6.577, -6.575, 9.588], [-3.654, -3.395, 9.608], [-3.572, -8.684, 9.763], [-4.09, -6.031, 9.83], [-5.122, -1.213, 9.947], [-2.11, -0.249, 11.593], [-5.292, -7.791, 11.626], [-5.928, -5.287, 11.721], [-1.513, -2.746, 11.731], [-2.778, -7.115, 11.962], [-3.403, -4.579, 11.998], [-7.161, -9.636, 12.0], [-3.99, -2.085, 12.08], [-5.142, -3.721, 13.799], [-0.746, -1.202, 13.798], [-4.524, -6.242, 13.78], [-3.896, -8.765, 13.765], [-2.609, -3.05, 14.172], [-3.253, -0.527, 14.105], [-2.005, -5.565, 14.118], [-6.398, -8.079, 14.111], [-3.755, -4.701, 15.923], [-4.38, -2.174, 15.913], [-3.129, -7.217, 15.893], [-2.492, -9.729, 15.901], [-1.228, -4.02, 16.254], [-1.852, -1.501, 16.254], [-5.636, -6.538, 16.235], [-5.002, -9.057, 16.237], [-2.361, -5.669, 18.018], [-2.985, -3.156, 18.044], [-6.769, -8.182, 18.006], [-3.608, -0.635, 18.028], [-4.868, -4.995, 18.394], [-5.494, -2.482, 18.359], [-4.249, -7.509, 18.337], [-3.588, -10.022, 18.363]]}, "structure_relaxed_in_r2scan": {"lattice_angstrom": [[-5.035, 0.0, 0.0], [-2.518, -10.071, 0.0], [-0.584, 1.522, 33.119]], "species": ["Os", "Os", "Os", "Os", "Os", "Os", "Os", "Os", "Os", "Os", "Os", "Os", "Os", "Os", "Os", "Os", "C", "C", "C", "C", "C", "C", "C", "C", "C", "C", "C", "C", "C", "C", "C", "C", "C", "C", "C", "C", "C", "C", "C", "C", "C", "C", "C", "C", "C", "C", "C", "C", "C", "C", "C", "C", "C", "C", "C", "C", "C", "C", "C", "C", "C", "C", "C", "C", "C", "C", "C", "C", "C", "C", "C", "C", "C", "C", "C", "C", "C", "C", "C", "C", "C", "C", "C", "C", "C", "C", "C", "C", "C", "C", "C", "C", "C", "C", "C", "C", "C", "C", "C", "C", "C", "C", "C", "C", "C", "C", "C", "C", "C", "C", "C", "C", "C", "C", "C", "C", "C", "C", "C", "C", "C", "C", "C", "C", "C", "C", "C", "C", "C", "C", "C", "C", "C", "C", "C", "C", "C", "C", "C", "C", "C", "C", "C", "C", "C", "C", "C", "C", "C", "C", "C", "C", "C", "C", "C", "C", "C", "C", "C", "C", "C", "C", "C", "C", "C", "C", "C", "C", "C", "C", "C", "C", "C", "C", "Os", "Os", "Os", "Os", "Os", "Os", "Os", "Os", "Os", "Os", "Os", "Os", "Os", "Os", "Os", "Os", "Os", "Os", "Os", "Os", "Os", "Os", "Os", "Os", "Os", "Os", "Os", "Os", "Os", "Os", "Os", "Os", "Os", "Os", "Os", "Os", "Os", "Os", "Os", "Os"], "cartesian_positions_angstrom": [[-2.245, -0.566, -12.987], [-1.564, -3.092, -12.964], [-5.42, -8.136, -12.933], [-6.002, -5.632, -12.842], [-2.924, -7.438, -12.6], [-3.459, -4.903, -12.58], [-7.275, -9.968, -12.616], [-4.118, -2.41, -12.561], [-0.896, -1.523, -10.901], [-3.986, -9.042, -10.824], [-5.246, -4.05, -10.779], [-3.36, -0.861, -10.584], [-5.014, -6.697, -10.548], [-2.427, -6.113, -10.477], [-2.678, -3.453, -10.457], [-6.608, -8.685, -9.763], [-1.249, -3.763, -8.895], [-3.863, -3.789, -8.881], [-3.747, -6.306, -8.909], [-6.248, -6.278, -8.855], [-3.535, -8.818, -8.86], [-0.81, -1.291, -8.804], [-4.238, -1.3, -8.764], [-3.811, -5.046, -8.048], [-1.25, -5.007, -8.034], [-3.744, -7.559, -8.032], [-1.187, -0.006, -8.031], [-1.218, -2.535, -8.012], [-6.304, -7.492, -8.018], [-3.843, -0.041, -8.036], [-3.867, -2.56, -8.004], [-2.521, -0.017, -7.208], [-2.533, -2.506, -7.162], [-5.034, -7.578, -7.16], [-2.529, -5.03, -7.138], [-5.041, -5.042, -7.109], [-2.504, -7.536, -7.11], [-2.511, -10.032, -7.074], [-5.054, -2.56, -7.046], [-5.035, -8.827, -6.27], [-2.526, -1.26, -6.262], [-2.525, -3.774, -6.251], [-5.038, -6.306, -6.243], [-2.52, -6.285, -6.232], [-2.511, -8.796, -6.212], [-5.038, -1.259, -6.204], [-5.041, -3.796, -6.2], [-6.286, -8.81, -5.342], [-3.78, -6.292, -5.345], [-3.782, -8.81, -5.348], [-1.268, -1.257, -5.343], [-1.269, -3.787, -5.336], [-3.777, -1.259, -5.342], [-6.294, -6.293, -5.344], [-3.776, -3.784, -5.334], [-6.289, -7.55, -4.452], [-1.264, 0.002, -4.453], [-6.288, -10.072, -4.452], [-3.781, -7.553, -4.455], [-3.771, -2.52, -4.45], [-1.265, -2.522, -4.452], [-3.774, -5.038, -4.448], [-1.263, -5.039, -4.447], [-5.036, -10.071, -3.561], [-5.036, -7.553, -3.561], [-5.036, -5.036, -3.561], [-2.518, -10.071, -3.561], [-2.518, -7.553, -3.561], [-2.518, -5.036, -3.561], [-2.518, -2.518, -3.561], [-5.036, -2.518, -3.561], [-5.036, -8.812, -2.67], [-5.036, -6.294, -2.67], [-5.036, -3.777, -2.67], [-2.518, -8.812, -2.67], [-2.518, -6.294, -2.67], [-2.518, -3.777, -2.67], [-2.518, -1.259, -2.67], [-5.036, -1.259, -2.67], [-1.259, -1.259, -1.78], [-3.777, -8.812, -1.78], [-3.777, -6.294, -1.78], [-3.777, -1.259, -1.78], [-6.294, -8.812, -1.78], [-6.294, -6.294, -1.78], [-1.259, -3.777, -1.78], [-3.777, -3.777, -1.78], [-3.777, -10.071, -0.89], [-3.777, -7.553, -0.89], [-3.777, -5.036, -0.89], [-3.777, 0.0, -0.89], [-6.294, -7.553, -0.89], [-6.294, -5.036, -0.89], [-1.259, -2.518, -0.89], [-3.777, -2.518, -0.89], [-5.036, -2.518, 0.0], [-2.518, -10.071, 0.0], [-2.518, -7.553, 0.0], [-2.518, -2.518, 0.0], [-5.036, -10.071, 0.0], [-5.036, -7.553, 0.0], [-5.036, -5.036, 0.0], [-2.518, -5.036, 0.0], [-5.036, -1.259, 0.89], [-2.518, -8.812, 0.89], [-2.518, -6.294, 0.89], [-2.518, -1.259, 0.89], [-5.036, -8.812, 0.89], [-5.036, -6.294, 0.89], [-5.036, -3.777, 0.89], [-2.518, -3.777, 0.89], [-3.777, -3.777, 1.78], [-3.777, -1.259, 1.78], [-6.294, -8.812, 1.78], [-1.259, -3.777, 1.78], [-1.259, -1.259, 1.78], [-3.777, -8.812, 1.78], [-3.777, -6.294, 1.78], [-6.294, -6.294, 1.78], [-3.777, -2.518, 2.67], [-6.294, -10.071, 2.67], [-6.294, -7.553, 2.67], [-1.259, -2.518, 2.67], [-3.777, -10.071, 2.67], [-3.777, -7.553, 2.67], [-3.777, -5.036, 2.67], [-1.259, -5.036, 2.67], [-2.518, -5.036, 3.561], [-2.518, -2.518, 3.561], [-5.036, -10.071, 3.561], [-5.036, -5.036, 3.561], [-5.036, -2.518, 3.561], [-2.518, -10.071, 3.561], [-2.518, -7.553, 3.561], [-5.036, -7.553, 3.561], [-5.034, -6.295, 4.444], [-2.518, -1.259, 4.46], [-2.516, -6.293, 4.446], [-5.037, -3.777, 4.448], [-5.036, -8.813, 4.447], [-2.516, -8.811, 4.451], [-2.523, -3.777, 4.453], [-5.034, -1.259, 4.458], [-3.782, -8.809, 5.33], [-3.775, -6.291, 5.331], [-1.26, -1.262, 5.347], [-1.262, -3.78, 5.336], [-3.785, -3.77, 5.349], [-6.289, -6.292, 5.342], [-3.77, -1.258, 5.367], [-6.291, -8.812, 5.353], [-3.79, -10.065, 6.212], [-3.781, -5.039, 6.22], [-3.776, -7.548, 6.209], [-1.276, -2.533, 6.228], [-1.255, -5.035, 6.229], [-6.287, -7.547, 6.23], [-3.768, -2.505, 6.268], [-3.775, -0.003, 6.265], [-5.054, -2.503, 7.128], [-2.56, -10.069, 7.132], [-2.537, -5.07, 7.13], [-5.004, -10.004, 7.138], [-5.024, -5.019, 7.149], [-2.532, -7.578, 7.123], [-2.499, -2.598, 7.155], [-5.012, -7.514, 7.152], [-5.292, -1.251, 7.953], [-2.472, -3.838, 7.987], [-4.968, -3.736, 7.984], [-4.974, -8.765, 7.947], [-2.524, -6.32, 7.919], [-2.523, -8.827, 7.996], [-5.029, -6.271, 8.018], [-2.306, -1.259, 8.806], [-6.089, -9.172, 9.537], [-1.114, -3.967, 9.558], [-6.7, -6.573, 9.638], [-3.639, -3.37, 9.67], [-3.528, -8.636, 9.872], [-4.236, -6.002, 9.946], [-5.126, -1.175, 9.968], [-2.121, -0.209, 11.637], [-5.31, -7.753, 11.642], [-5.976, -5.267, 11.794], [-1.56, -2.732, 11.728], [-2.815, -7.083, 12.01], [-3.426, -4.539, 12.052], [-7.165, -9.612, 12.018], [-4.003, -2.042, 12.095], [-5.142, -3.688, 13.816], [-0.753, -1.175, 13.833], [-4.527, -6.204, 13.844], [-3.903, -8.742, 13.788], [-2.607, -3.018, 14.212], [-3.252, -0.502, 14.142], [-2.003, -5.535, 14.178], [-6.407, -8.047, 14.157], [-3.759, -4.667, 15.966], [-4.378, -2.14, 15.955], [-3.122, -7.184, 15.933], [-2.49, -9.701, 15.926], [-1.24, -3.99, 16.29], [-1.85, -1.471, 16.285], [-5.636, -6.511, 16.276], [-5.006, -9.018, 16.284], [-2.359, -5.635, 18.066], [-2.975, -3.123, 18.077], [-6.773, -8.15, 18.055], [-3.603, -0.606, 18.06], [-4.85, -4.963, 18.452], [-5.472, -2.454, 18.388], [-4.246, -7.481, 18.376], [-3.584, -9.989, 18.399]]}}], "run_times": ["structure search with the learned potential PET-MAD, 3 runs (147 to 217 atoms): 908 to 1,653 s each on 16 vCPUs (AMD EPYC).", "r²SCAN relaxation in our DFT code, 2 runs (147 to 214 atoms): 313 to 680 s each on 16 vCPUs (AMD EPYC, Intel Xeon).", "r²SCAN single point in our DFT code (147 atoms): 327 s on 16 vCPUs (AMD EPYC).", "r²SCAN single point in our DFT code (214 atoms): 183 s on 16 vCPUs (AMD EPYC)."]}